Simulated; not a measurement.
{"film": "borosilicate glass with four B to 15 Si", "guest": "Os", "charge": "0", "method": "Plane-wave PAW DFT in our DFT code, at Γ, in fixed periodic cells with one added atom of the guest. Many starts were proposed by a learned potential, and r²SCAN found every structure here, with a cutoff of 330 eV, coarse grids and a held total spin. Energies are single points at those structures, with a free spin and the program's search for lower electronic states, in r²SCAN, r²SCAN+rVV10 and PBEsol at 570 eV, and in HSE06 and DD-PBE0 at 510 eV. (The cutoffs are smooth, and the program's warnings quote their upper ends, 10% higher.) Another method may prefer another site, spin or path than r²SCAN's. DD-PBE0 is PBE0 with 1/ε∞ of exact exchange, here 0.47. A full shell with a wide gap was tested for a magnetic state only in r²SCAN. There is no spin–orbit coupling, and no thermal or zero-point term. A cell's highest filled and lowest empty Kohn–Sham levels are given where they lie at the guest, shifted for its images, which can put them outside the gap.", "cells": "The film is modelled by 5 periodic cells, with no surface, which were chosen from 12 for a low energy and a wide gap. Each was built from chosen groups, with no dangling bond, by Wooten, Winer and Weaire's bond switching on our own rough springs, at a chosen 2.12 g/cm³, so its chemistry is assumed, and a deposited film has more defects. The learned potential PET-MAD-S 1.6 then relaxed each, with or without a brief anneal, and kept whichever of 40 or more local disturbances lowered it, and r²SCAN+rVV10 relaxed it to zero stress. This record uses 2 of them.", "check_against_measurements": "This film and charge haven't been checked. In the method's main check, which it missed, singly charged ions' barriers in SiO₂ and As₂Se₃ were about a quarter too low. Six looser comparisons were from 56% too low to 31% too high, and four disputed or doubtful measurements were missed by factors of 2 to 9.", "known_errors": "Cells' barriers scatter by a median 21% of their mean. A missed chain leaves a barrier too high, and a missed site too low. Searched twice as hard from another seed, 11 barriers under 2.8 eV moved by a mean of 7% (37% at worst). Higher ones are usually too high: 11 moved by a mean of 12% (39% at worst), mostly downwards. The RPA, at r²SCAN's structures, differed from 113 full shells' barriers by a mean of 4%, and VASP's r²SCAN from 14 barriers by 1%. In cells four times as large, 9 barriers at charge +1 moved by a mean of 1.4%, and 3 other saddles weren't found again. Real films have rarer and deeper traps, and other defects, than a few small cells do.", "film_alone": {"atoms_in_a_cell": {"Si": 30, "B": 8, "O": 72}, "density_g_per_cm3": 2.11, "r²SCAN_permittivity_at_Γ_as_a_median_of_three_cells": {"static": 3.62, "optical": 2.11}, "gap_at_Γ_eV": {"r²SCAN": 6.36, "r²SCAN+rVV10": 6.22, "PBEsol": 5.68, "HSE06": 7.48, "DD-PBE0": 10.54}}, "definitions": "A cell's barrier is the highest top on the lowest chain of hops found that takes the guest from its lowest site to a site at least 10 Å away, and counts from the lowest site. The search, in r²SCAN, pulled the guest from the low sites in many directions, ran elastic bands between some of them, converged the saddles that mattered, and relaxed to both sides of each. The other methods were run only at the first site and r²SCAN's one or two highest tops, so they can miss their own highest. It's that atom's own barrier, with no field and no other defect. The charge is the whole cell's, and the barrier has no correction for its images. The film's strain energy is that of its atoms as they stand, with the guest taken away, over the untouched film. Its lasting change compares the last site with the first, each emptied and relaxed. Two of the film's atoms count as bonded up to 0.33 Å over their covalent radii's sum, unless both are Si, Ge, B or P and they share two or more N, O or C neighbours. A bond is listed as broken or made only if their distance also changes by over 0.5 Å, and a metal's contacts with metals, Si or Ge aren't listed.", "this_charge's_mean_energy_over_the_stablest_at_mid-gap_eV": {"r²SCAN": 0.0, "HSE06": 0.0}, "mean_barrier_eV": {"r²SCAN": 1.72, "r²SCAN+rVV10": 1.73, "PBEsol": 1.64, "HSE06": 1.78, "DD-PBE0": 1.88}, "methods_spread_percent_of_r²SCAN's": 14, "methods_agree_on_the_cells'_order": false, "rates": {"about": "log₁₀ of the rate a second of such a move, from each method's mean barrier, with an assumed prefactor of 10¹³ a second, no field, and the film and the charge unchanged. An error of 0.2 eV is 1.5 powers of ten at 400 °C.", "100 °C": {"r²SCAN": -10.2, "r²SCAN+rVV10": -10.4, "PBEsol": -9.1, "HSE06": -11.0, "DD-PBE0": -12.4, "r²SCAN's_slowest_and_fastest_cells": [-14.0, -6.5]}, "400 °C": {"r²SCAN": 0.1, "r²SCAN+rVV10": 0.0, "PBEsol": 0.7, "HSE06": -0.3, "DD-PBE0": -1.1, "r²SCAN's_slowest_and_fastest_cells": [-2.0, 2.2]}}, "by_cell": {"cell 1": {"search": "7 paths that a learned potential proposed, 178 pulls (25 of them drawing together atoms of the film that had lost a bond) and 13 bands met 159 sites and 32 converged saddles, in 13,686 force calls, of which the last 3,825 gained little or nothing.", "barrier_eV": {"r²SCAN": 1.44, "r²SCAN+rVV10": 1.44, "PBEsol": 1.25, "HSE06": 1.7, "DD-PBE0": 2.17}, "r²SCAN": {"lowest_site": {"film's_bonds_changed": {"broken": {"Si–O": 1}}, "neighbours_Å": "O 1.92, Si 2.27, O 2.35, O 2.63", "guest's_Bader_charge_e": 0.12, "cell's_moment_μB": 2.0, "guest's_Hirshfeld_moment_μB": 1.77, "highest_filled_level": {"over_the_film's_valence_edge_eV": 3.02, "share_on_the_guest": 0.7}, "lowest_empty_level": {"over_the_film's_valence_edge_eV": 4.43, "share_on_the_guest": 0.82}, "film's_strain_energy_eV": 6.22, "atoms_within_3.6_Å_of_the_guest_xyz": "O -1.65 0.04 0.97; Si -0.17 1.84 -1.32; O 2.17 -0.20 -0.88; O 0.35 -2.10 1.55; O 0.81 0.18 2.67; B -2.59 1.01 1.08; Si 2.59 1.40 -1.15; O 1.39 2.07 -1.96; O -1.21 1.61 -2.60; Si 1.11 -1.41 2.81; O 2.74 2.06 0.31; O -3.00 1.75 0.00; Si 2.84 -1.65 -1.28; O -0.59 3.37 -0.85; B 0.17 -3.37 1.03"}, "highest_top": {"distance_from_the_lowest_site_Å": 1.6, "film's_bonds_changed_since_then": {"broken": {"Si–O": 1, "B–O": 1}, "made": {"Si–O": 1}}, "neighbours_Å": "O 1.75, B 2.14, Si 2.33, O 2.52", "guest's_Bader_charge_e": -0.0, "cell's_moment_μB": 2.0, "guest's_Hirshfeld_moment_μB": 1.42, "highest_filled_level": {"over_the_film's_valence_edge_eV": 2.34, "share_on_the_guest": 0.77}, "lowest_empty_level": {"over_the_film's_valence_edge_eV": 3.92, "share_on_the_guest": 0.6}, "film's_strain_energy_eV": 8.81, "atoms_within_3.6_Å_of_the_guest_xyz": "O 0.81 -0.86 -1.29; B 0.35 -2.11 0.14; Si 1.32 -0.05 1.91; O -0.98 2.21 -0.69; O -0.70 -2.95 -0.05; O 1.20 1.47 2.51; O 1.57 -2.70 0.40; O 0.81 -1.04 3.11; O 2.90 -0.37 1.72; B -2.18 2.69 -0.10"}, "hops": [{"top_eV": 1.39, "neighbours_at_the_top_Å": "O 1.92, O 1.99, Si 2.52", "next_site_eV": 0.15, "neighbours_there_Å": "O 1.87, O 2.13, Si 2.31", "guest_moves_Å": 1.2, "film's_largest_move_Å": 1.3, "lesser_sites_passed": 1}, {"top_eV": 1.44, "neighbours_at_the_top_Å": "O 1.75, B 2.14, Si 2.33, O 2.52", "next_site_eV": 0.62, "neighbours_there_Å": "O 1.86, B 1.93, O 2.14", "guest_moves_Å": 2.3, "film's_largest_move_Å": 2.0, "lesser_sites_passed": 2}, {"top_eV": 1.35, "neighbours_at_the_top_Å": "O 1.89, B 1.99, O 2.38", "next_site_eV": 0.54, "neighbours_there_Å": "O 1.91, O 1.96, B 2.07, Si 2.35", "guest_moves_Å": 1.7, "film's_largest_move_Å": 1.5}, {"top_eV": 1.32, "top_is": "a site with next to no barrier beside it", "neighbours_at_the_top_Å": "O 1.97, B 1.99, O 2.19", "next_site_eV": 0.36, "neighbours_there_Å": "O 1.86, O 2.08, B 2.20, Si 2.38", "guest_moves_Å": 0.7, "film's_largest_move_Å": 1.2, "lesser_sites_passed": 1}, {"top_eV": 1.33, "neighbours_at_the_top_Å": "O 1.82, Si 2.28, O 2.52", "next_site_eV": 0.54, "neighbours_there_Å": "O 2.01, O 2.13, B 2.16", "guest_moves_Å": 3.3, "film's_largest_move_Å": 1.1, "lesser_sites_passed": 7}, {"top_eV": 1.4, "neighbours_at_the_top_Å": "O 1.88, B 2.23, Si 2.31, O 2.33", "next_site_eV": 0.78, "neighbours_there_Å": "O 1.87, O 2.02, B 2.19, Si 2.35", "guest_moves_Å": 5.9, "film's_largest_move_Å": 1.5, "lesser_sites_passed": 10}], "film's_bonds_changed_at_the_end": {"broken": {"Si–O": 1}, "made": {"Si–O": 1}}, "lasting_change_in_the_film_eV": 0.0}}, "cell 2": {"search": "10 paths that a learned potential proposed, 266 pulls (38 of them drawing together atoms of the film that had lost a bond) and 15 bands met 203 sites and 51 converged saddles, in 18,952 force calls, of which the last 3,749 gained little or nothing.", "barrier_eV": {"r²SCAN": 2.0, "r²SCAN+rVV10": 2.01, "PBEsol": 2.04, "HSE06": 1.87, "DD-PBE0": 1.6}, "r²SCAN": {"lowest_site": {"film's_bonds_changed": {"broken": {"Si–O": 1}}, "neighbours_Å": "O 1.88, O 2.04, B 2.21, Si 2.35", "guest's_Bader_charge_e": 0.16, "cell's_moment_μB": 2.0, "guest's_Hirshfeld_moment_μB": 1.62, "highest_filled_level": {"over_the_film's_valence_edge_eV": 2.03, "share_on_the_guest": 0.8}, "lowest_empty_level": {"over_the_film's_valence_edge_eV": 3.8, "share_on_the_guest": 0.7}, "film's_strain_energy_eV": 6.45, "atoms_within_3.6_Å_of_the_guest_xyz": "O 1.05 1.32 0.83; O -0.82 -1.76 -0.64; B -1.33 -1.59 0.76; Si -1.56 1.65 -0.62; O -0.73 -2.43 1.69; Si 1.94 2.34 -0.08; O -2.93 0.77 -0.79; O 1.47 2.28 -1.63; O -2.71 -1.41 0.84; O -1.13 2.46 -1.98; Si -1.16 -2.29 -2.18; O -1.93 2.77 0.54; O 3.06 -0.20 -1.64; Si -3.48 -0.03 0.54; O 0.15 -1.87 -3.00; Si 0.30 2.22 -2.75; O 0.20 0.78 -3.48"}, "highest_top": {"distance_from_the_lowest_site_Å": 4.5, "film's_bonds_changed_since_then": {"made": {"Si–O": 1}}, "neighbours_Å": "O 2.08, O 2.21, B 2.22, O 2.51", "guest's_Bader_charge_e": 0.31, "cell's_moment_μB": 2.0, "guest's_Hirshfeld_moment_μB": 1.81, "highest_filled_level": {"over_the_film's_valence_edge_eV": 3.35, "share_on_the_guest": 0.79}, "lowest_empty_level": {"over_the_film's_valence_edge_eV": 4.81, "share_on_the_guest": 0.81}, "film's_strain_energy_eV": 2.67, "atoms_within_3.6_Å_of_the_guest_xyz": "O 1.38 -1.54 -0.14; O -1.91 0.61 -0.94; B -1.10 -1.18 1.53; O -0.87 2.25 0.67; B 2.25 -1.24 -1.18; Si -1.63 2.21 -0.78; Si 1.19 -2.21 1.38; Si -2.72 -0.79 -0.49; O -2.42 -1.34 0.97; O -0.36 -2.45 1.65; O 2.72 0.03 -1.23; O -1.09 -0.49 2.80; O 1.90 -1.13 2.31; O -0.58 2.68 -1.87; B -1.29 2.46 1.96"}, "hops": [{"top_eV": 1.94, "neighbours_at_the_top_Å": "B 2.06, O 2.06, O 2.18, O 2.53", "next_site_eV": 0.31, "neighbours_there_Å": "O 1.92, B 2.01, O 2.12, B 2.31", "guest_moves_Å": 5.8, "film's_largest_move_Å": 1.1, "lesser_sites_passed": 7}, {"top_eV": 1.84, "neighbours_at_the_top_Å": "O 2.00, B 2.13, B 2.16, O 2.23, O 2.32", "next_site_eV": 0.85, "neighbours_there_Å": "O 2.01, O 2.02, B 2.13, B 2.19", "guest_moves_Å": 2.7, "film's_largest_move_Å": 1.0, "lesser_sites_passed": 1}, {"top_eV": 1.94, "neighbours_at_the_top_Å": "O 2.02, B 2.14, O 2.27, O 2.42", "next_site_eV": 0.94, "neighbours_there_Å": "O 1.96, O 2.12, Si 2.25", "guest_moves_Å": 1.4, "film's_largest_move_Å": 2.0}, {"top_eV": 2.0, "neighbours_at_the_top_Å": "O 2.08, O 2.21, B 2.22, O 2.51", "next_site_eV": 0.2, "neighbours_there_Å": "O 1.91, O 2.19, Si 2.23, O 2.40", "guest_moves_Å": 4.9, "film's_largest_move_Å": 1.3, "lesser_sites_passed": 4}, {"top_eV": 1.51, "neighbours_at_the_top_Å": "O 2.03, O 2.11, O 2.12, Si 2.36, Si 2.37", "next_site_eV": 0.37, "neighbours_there_Å": "O 1.74, Si 2.29, Si 2.30, O 2.38, O 2.52", "guest_moves_Å": 1.4, "film's_largest_move_Å": 1.9, "lesser_sites_passed": 3}, {"top_eV": 1.55, "neighbours_at_the_top_Å": "O 1.89, Si 2.19, O 2.36", "next_site_eV": 1.44, "neighbours_there_Å": "O 1.86, O 2.15, Si 2.20", "guest_moves_Å": 2.0, "film's_largest_move_Å": 1.6, "lesser_sites_passed": 2}], "film's_bonds_changed_at_the_end": {"broken": {"Si–O": 1}, "made": {"Si–O": 1}}, "lasting_change_in_the_film_eV": 0.0}}}, "run_times": ["further relaxations at one charge, in r²SCAN at the searches' cutoff, in our DFT code, 2 runs (111 atoms): 340 to 352 s each on one H100.", "a stretch of the search for hops, in r²SCAN at the searches' cutoff, in our DFT code, 5 runs (111 atoms): 989 to 2,155 s each on one H100.", "searches for saddles and their ends with a learned potential, and not DFT, 4 runs (111 atoms): 223 to 249 s each on one shared H100.", "saddles from proposed paths, in r²SCAN at the searches' cutoff, in our DFT code, 2 runs (111 atoms): 528 to 1,051 s each on one H100.", "single points in r²SCAN, with the search for lower states, in our DFT code, 6 runs (110 to 111 atoms): 207 to 933 s each on 8 vCPUs (AMD EPYC 9755).", "single points in r²SCAN, then r²SCAN+rVV10, then PBEsol, with the search for lower states, in our DFT code, 6 runs (111 atoms): 239 to 614 s each on 8 vCPUs (AMD EPYC 9755).", "single points in HSE06, then DD-PBE0, with the search for lower states, in our DFT code, 6 runs (111 atoms): 34 to 50 s each on one H100.", "relaxations of the film with the guest taken out, in r²SCAN at the searches' cutoff, in our DFT code, 2 runs (110 atoms): 346 to 622 s each on 4 vCPUs (AMD EPYC 9755).", "bands that could complete a lower chain, in r²SCAN at the searches' cutoff, in our DFT code (111 atoms): 164 s on one H100."]}